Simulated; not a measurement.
{"formula": "Li2O", "space_group": "Pnma", "property": "dielectric response", "method": {"name": "r²SCAN perturbation theory, at 0 K", "program": "dft", "known_error": "In our tests against measurements, in r²SCAN, electronic permittivities of main-group and closed-shell compounds were typically 4% too high (65 crystals), and static ones under 20 were 4% off (85, mostly measured at room temperature)."}, "notes": ["The indices and the reflectance, at normal incidence, hold well below the gap and above the vibrations, and the polarisability is by Clausius and Mossotti's relation. A single permittivity is a mean over directions, and the single index and the reflectance follow from the mean electronic permittivity. The principal indices are listed lowest first, and the birefringence is their spread.", "Tensors have x along a and y in the plane of a and b, and a Born tensor is that of the atom at its site's listed position, with a row for each direction of the field. An element's sites are numbered in the structure's order.", "The listed frequencies are harmonic, at Γ and transverse, with each degenerate set given once. Stability away from Γ wasn't calculated.", "The remaining notes are on the crystal's structure and ground state.", "The gap in r²SCAN is typically 20 to 30% too narrow, by our tests."], "structure": {"cell": {"a": 5.054, "b": 3.09, "c": 5.814}, "sites": [["Li", "4c", 0.0108, 0.25, 0.1589], ["Li", "4c", 0.141, 0.25, 0.58], ["O", "4c", 0.254, 0.25, 0.9006]], "relaxed_in": "r²SCAN", "starting_structure": "a calculated one from the Materials Cloud three-dimensional crystals database, as copied in the data set Massive Atomic Diversity"}, "values": {"static_permittivity": 13.1, "electronic_permittivity": 2.87, "ionic_permittivity": 10.2, "refractive_index": 1.69, "principal_refractive_indices": [1.688, 1.692, 1.7], "birefringence": 0.012, "reflectance_below_the_gap": 0.066, "electronic_polarisability_Å3_per_formula_unit": 2.08, "static_permittivity_tensor": [[14.7, 0, 0], [0, 13.0, 0], [0, 0, 11.6]], "electronic_permittivity_tensor": [[2.86, 0, 0], [0, 2.85, 0], [0, 0, 2.89]], "born_charges_e": [{"site": "Li1", "mean": 1.02, "tensor": [[1.01, 0, 0.03], [0, 1.03, 0], [0.02, 0, 1.02]]}, {"site": "Li2", "mean": 0.89, "tensor": [[0.92, 0, 0], [0, 0.87, 0], [0, 0, 0.88]]}, {"site": "O", "mean": -1.91, "tensor": [[-1.92, 0, 0.02], [0, -1.9, 0], [-0.05, 0, -1.89]]}], "infrared_active_frequencies_cm-1": [189, 204, 295, 376, 397, 435, 441, 514, 533, 586, 672, 687], "permittivity_that_each_adds": [2.36, 1.22, 3.08, 0.82, 1.17, 0.3, 0.78, 0.13, 0.3, 0.08, 0.01, 0.0], "other_optical_frequencies_cm-1": [159, 206, 259, 263, 309, 316, 361, 381, 382, 389, 406, 419, 453, 501, 543, 565, 570, 581, 605, 622, 665], "highest_polar_longitudinal_frequency_cm-1": 747}, "measured": ["Measured on Li2O (Fm-3m): electronic permittivity 2.68 (infrared reflectivity).", "Measured on Li2O (antifluorite, Fm-3m): highest zone-centre phonon 520 cm⁻¹ (powder, Raman spectroscopy).", "Measured on Li2O (antifluorite (C1), Fm-3m): refractive index 1.644 (at 589 nm).", "Measured on Li2O (cubic, Fm-3m): refractive index 1.644 (at 589 nm, 298 K).", "Measured on Li2O (Fm-3m): refractive index 1.644 (at 589 nm, handbook value).", "Measured on Li2O (Fm-3m): static permittivity 6 (at 7-15 GHz, before irradiation, microwave cavity perturbation)."], "ground_state": {"method": "r²SCAN", "program": "dft", "energy_above_hull_meV_per_atom": 89, "magnetic_order": "none"}, "notes_on_the_results": {"notes": ["Of the 10.2 that the ions add to the mean permittivity, 3.08 comes from the vibration at 295 cm⁻¹ (kinetic energy 67% Li and 33% O), 2.36 from that at 189 cm⁻¹ (76% Li and 24% O) and 1.22 from that at 204 cm⁻¹ (75% Li and 25% O). The polar vibrations' mean frequency, weighted by what each adds and taken over inverse squares, is 260 cm⁻¹.", "The lowest optical vibration's kinetic energy is 59% O and 41% Li, and the highest one's 79% Li and 21% O.", "The structure's symmetry forbids piezoelectricity.", "The remaining notes are on the crystal's structure and ground state.", "The crystal lies 89 meV per atom above another structure of this formula, a measured one (COD 4121514) in space group Fm-3m."]}, "run_times": {"this_property": ["r²SCAN DFPT Γ-point phonons, permittivity and Born charges with their ground state (12 atoms, 108 k-points): 71 s on 16 vCPUs (Intel Xeon)."]}}